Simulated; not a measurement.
{"formula": "Na2CdUTe4", "space_group": "P2/m", "property": "effective masses", "method": {"name": "r²SCAN+rVV10 without spin–orbit coupling or phonons, as the bare bands' conductivity masses, averaged over each edge's carriers at 300 K", "program": "The DFT code and BoltzTraP2 26.3.1"}, "notes": ["A carrier's mass is the harmonic mean over directions.", "The distance to the next band is the least at one k-point, among the states within 0.1 eV of the edge.", "The masses are averaged over magnetic domains.", "The moments are held in their order, which a real crystal may have lost at 300 K. Another order, even of nearly the same energy, can halve or double a heavy mass.", "The magnetic cell is 4 times as large as the crystal's primitive cell. That folds the bands, so the next band can be the same one, brought from another wavevector.", "In reality an actinide's 5f bands are much changed by spin–orbit coupling and by correlation, which are left out, so the figures for any edge that is made of them are only a rough guide.", "The remaining notes are on the crystal's structure and ground state.", "A partly filled 5f shell has several states in r²SCAN, and a calculation can end in one that is up to 0.1 eV per atom above the lowest, with another gap and another ranking of the magnetic orders.", "The ground state's moments on uranium are the spins alone, without the orbital moments that spin–orbit coupling brings. The real moments on uranium, and their order, may be quite different, or they may vanish.", "With moments on an open 5f shell, the gap in r²SCAN+rVV10 was typically one to two thirds of HSE06's in our tests, both without spin–orbit coupling, which may narrow them.", "r²SCAN+rVV10 can choose the wrong magnetic order, or give one to a crystal that really has none."], "caution": "Some of these results are doubtful; see the notes after them.", "structure": {"cell": {"a": 7.542, "b": 4.415, "c": 7.871, "beta": 109.64}, "sites": [["Na", "1a", 0, 0, 0], ["Na", "1e", 0.5, 0.5, 0], ["Cd", "1f", 0, 0.5, 0.5], ["U", "1g", 0.5, 0, 0.5], ["Te", "2m", 0.239, 0, 0.7245], ["Te", "2n", 0.2586, 0.5, 0.2578]], "relaxed_in": "r²SCAN+rVV10", "starting_structure": "a calculated one from the Alexandria database"}, "values": {"electron_mass_mₑ": 18, "electron_masses_by_direction_mₑ": {"along a": 11, "along b": 21, "normal to the ab plane": 35}, "electron_density_of_states_mass_mₑ": 6.8, "effective_density_of_conduction_states_at_300_K_per_cm3": 4.4e+20, "distance_to_the_next_conduction_band_of_its_spin_eV": 0.09, "hole_mass_mₑ": 2.6, "hole_masses_by_direction_mₑ": {"along b": 1.1, "at 9° from [10−1]": 5.8, "at 6° from [101]": 13}, "hole_density_of_states_mass_mₑ": 4.1, "effective_density_of_valence_states_at_300_K_per_cm3": 2.1e+20, "distance_to_the_next_valence_band_of_its_spin_eV": 0.0}, "ground_state": {"method": "r²SCAN+rVV10", "program": "dft", "energy_above_hull_meV_per_atom": 48, "magnetic_order": "antiferromagnetic"}, "notes_on_the_results": {"notes": ["The gap of these bands, 0.69 eV, is well under HSE06's, 1.56, so their edges may be other states than the real ones, or have other shapes.", "The remaining notes are on the crystal's structure and ground state.", "In its magnetic order, a distortion strains the crystal by up to 0.5% and shifts atoms by up to 0.02 Å, which is averaged out in the structure that is given.", "The ground state's band edges weren't searched for again with spin–orbit coupling, so its gap with that may be too wide."], "on_the_method": {"known_error": "We have no test on magnets or on bands as narrow as its electrons', whose masses depend strongly on the functional, and whose real carriers often hop as small polarons."}}, "run_times": {"this_property": ["r²SCAN+rVV10 single point with band energies, 5 runs (32 atoms, 120 k-points, spin-polarised): from 3.6 min (bands at 38 k-points) to 17 min (bands at 274 k-points) on 16 vCPUs, summing to 46 min.", "BoltzTraP2, band interpolation and Boltzmann transport (32 atoms, 30 bands, 560 irreducible k-points): 7 s on 4 vCPUs (AMD EPYC).", "Together these used 12 vCPU-hours."]}}